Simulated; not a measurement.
{"formula": "HfZrCu2", "space_group": "P4/mmm", "property": "relaxed structure and formation energy", "method": {"name": "r²SCAN", "program": "dft", "known_error": "On alloys and other crystals with few anions or none in our tests, it missed measured formation enthalpies by 0.05 eV per atom and volumes by 1.5% on average. Its competing phases and elements may have used any of our builds. Put on one zero, their energies agreed within 0.13 meV per atom in nine of ten, but about one magnetic run in fifty ended in another state."}, "notes": ["A learned potential took the relaxation's first steps, and DFT finished it. No distortion of lower symmetry was looked for, except any that an order of spins or orbitals brings, so the crystal may be unstable against one.", "The values with spin–orbit coupling rest on a further run, with no atom moved and the spins started along c. All the others leave it out.", "The hull is built from a list of measured and predicted phases of these elements, in the same method. Most of those were relaxed by a learned potential and then loosely by DFT, which in a few left the potential's cell as it was.", "In our tests the cohesive energies of 22 transition metals missed by 0.4 eV per atom on average, and a compound carries its elements' errors in proportion.", "The states at the Fermi level are averaged over about 0.1 eV.", "The formation energy is relative to hcp Hf, ω-Zr (lower in r²SCAN than its usual form) and fcc Cu.", "Our list of phases has no other structure of this formula, so none was compared.", "r²SCAN can give a metal moments that are too large, or that the real one lacks, and can choose the wrong order."], "values": {"formation_energy_eV_per_atom": -0.119, "energy_above_hull_meV_per_atom": 54, "cohesive_energy_eV_per_atom": 5.08, "band_gap_eV": 0.0, "states_at_fermi_level_per_eV_per_atom": 0.62, "unenhanced_sommerfeld_coefficient_mJ_per_K2_per_mol_of_atoms": 1.46, "density_g_per_cm3": 9.64, "volume_Å3_per_atom": 17.08, "magnetic_order": "ferromagnetic", "kind_of_order_is_decided_in_this_method": true, "net_moment_μB_per_formula_unit": 1.48, "formation_energy_with_spin_orbit_eV_per_atom": -0.122, "band_gap_with_spin_orbit_eV": 0.0, "states_at_fermi_level_with_spin_orbit_per_eV_per_atom": 0.62, "dimensions_of_bonding": 3, "is_polar": false, "nearest_neighbours_Å": {"Hf–Cu": 2.74, "Zr–Cu": 2.89}, "neighbours": {"Hf": "8 Cu at 2.74 Å, 4 Hf at 3.24 Å and 2 Zr at 3.26 Å", "Zr": "8 Cu at 2.89 Å, 4 Zr at 3.24 Å and 2 Hf at 3.26 Å", "Cu": "4 Hf at 2.74 Å, 4 Zr at 2.89 Å and 5 Cu (1 at 3.01 and 4 at 3.24 Å)"}, "lowest_mixture_of_other_formulas": [{"formula": "Zr7Cu10", "space_group": "Cmce", "share_of_atoms": 0.607, "formation_energy_eV_per_atom": -0.183, "structure_is_from": "the Materials Project"}, {"formula": "Hf2Cu", "space_group": "I4/mmm", "share_of_atoms": 0.346, "formation_energy_eV_per_atom": -0.153, "structure_is_from": "the Materials Project"}, {"formula": "Hf7Cu10", "space_group": "Cmce", "share_of_atoms": 0.047, "formation_energy_eV_per_atom": -0.19, "structure_is_from": "the Materials Project"}], "energy_above_that_mixture_meV_per_atom": 54}, "structure": {"cell": {"a": 3.235, "c": 6.528}, "sites": [["Hf", "1a", 0, 0, 0], ["Zr", "1b", 0, 0, 0.5], ["Cu", "2h", 0.5, 0.5, 0.2305]], "relaxed_in": "r²SCAN", "before_relaxation": {"source": "a calculated one from the Alexandria database", "space_group": "P4/mmm", "cell": {"a": 3.241, "c": 6.595}, "sites": [["Hf", "1a", 0, 0, 0], ["Zr", "1b", 0, 0, 0.5], ["Cu", "2h", 0.5, 0.5, 0.234]]}}, "run_times": {"relaxation_and_ground_state": ["The learned potential PET-MAD, first guess at the structure, which DFT may not use (4 atoms): 13 s on 4 vCPUs (AMD EPYC).", "r²SCAN single point, 13 runs: from 4 s (4 atoms, 128 k-points, spin-polarised) to 62 s (8 atoms, 400 k-points, spin-polarised, light settings) on 4 vCPUs, summing to 5.6 min.", "r²SCAN single point, 5 runs (spin-polarised): from 14 s (16 atoms, 196 k-points, light settings) to 53 s (16 atoms, 768 k-points) on 16 vCPUs, summing to 3.1 min.", "r²SCAN relaxation (4 atoms, 512 k-points, spin-polarised, 5 steps): 23 s on 4 vCPUs (Intel Xeon).", "r²SCAN relaxation, 4 runs (spin-polarised): from 24 s (4 atoms, 3,072 k-points, 6 steps) to 3.3 min (16 atoms, 768 k-points, 5 steps) on 16 vCPUs, summing to 6.0 min.", "r²SCAN single point, 2 runs (8 atoms, spin-polarised, light settings): 85 s (360 k-points) and 2.2 min (400 k-points) on 4 vCPUs (Intel Xeon).", "r²SCAN single point (16 atoms, 196 k-points, spin-polarised, light settings): 42 s on 16 vCPUs (Intel Xeon).", "r²SCAN single point with band energies (4 atoms, 3,072 k-points, bands at 269 k-points, spin-polarised): 20 s on 16 vCPUs (Intel Xeon).", "r²SCAN single point with density of states (4 atoms, 2,000 k-points, spin-polarised): 43 s on 4 vCPUs (Intel Xeon).", "r²SCAN+SOC single point with density of states (4 atoms, 2,000 k-points): 22 s on 16 vCPUs (AMD EPYC).", "Together these used 3.5 vCPU-hours."]}}